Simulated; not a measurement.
{"formula": "Cs3PrAc2Te6", "space_group": "C2/m", "property": "relaxed structure and formation energy", "method": {"name": "r²SCAN+rVV10", "program": "our DFT code", "known_error": "On compounds with a large volume per atom in our tests, it missed measured formation enthalpies by 0.06 eV per atom and volumes by 1.7% on average."}, "notes": ["A learned potential took the relaxation's first steps, and DFT finished it. No distortion of lower symmetry was looked for, except any that an order of spins or orbitals brings, so the crystal may be unstable against one.", "The values with spin–orbit coupling rest on a further run, with no atom moved. All the others leave it out. In our tests on six compounds, our DFT code and VASP differed by 0.01 eV per atom on average in the coupling's effect on the formation energy.", "The hull is built from a list of measured and predicted phases of these elements, in the same method. Most of those were relaxed by a learned potential and then loosely by DFT, which in a few left the potential's cell as it was.", "A label such as Cs1 counts that element's sites, in the structure's order.", "The formation energy is relative to bcc Cs, double hcp Pr, fcc Ac and trigonal Te.", "Our list of phases has no other structure of this formula, so none was compared.", "Pr is calculated as trivalent, with its 4f electrons held in the core, so their moment and levels are left out. Its PAW file is pslibrary's, regenerated with an added f projector that was set by agreement with VASP.", "Holding 4f in the core leaves false steps in formation energy from one lanthanide to the next. The energy above the hull mostly cancels these steps. A frozen 4f shell overstates the lanthanides' contraction. In our r²SCAN tests against measured cells, insulators' volumes were typically 2% too large with Pr or Nd and 1 to 2% too small with Dy to Tm, against 0.5% too large with Y, La or Lu.", "Actinium has no stable isotope, so this crystal is radioactive.", "The gap in r²SCAN+rVV10 is typically 20 to 30% too narrow, by our tests.", "With spin–orbit coupling a gap in r²SCAN+rVV10 is usually too narrow, so it needn't be nearer the real one than the gap without.", "Its values with spin–orbit coupling are our DFT code's without it, plus the changes that VASP finds in r²SCAN, since our DFT code can't add it with our PAW files that hold 4f electrons in the core."], "structure": {"cell": {"a": 8.312, "b": 14.396, "c": 9.306, "beta": 107.33}, "sites": [["Cs", "2a", 0, 0, 0], ["Cs", "4g", 0, 0.3308, 0], ["Pr", "2d", 0, 0.5, 0.5], ["Ac", "4h", 0, 0.1664, 0.5], ["Te", "4i", 0.2442, 0, 0.7034], ["Te", "8j", 0.2293, 0.3381, 0.7022]], "relaxed_in": "r²SCAN+rVV10", "before_relaxation": {"source": "a calculated one from the Alexandria database", "space_group": "C2/m", "cell": {"a": 8.384, "b": 14.523, "c": 9.402, "beta": 107.3}, "sites": [["Cs", "2a", 0, 0, 0], ["Cs", "4g", 0, 0.3317, 0], ["Pr", "2d", 0, 0.5, 0.5], ["Ac", "4h", 0, 0.1665, 0.5], ["Te", "4i", 0.2428, 0, 0.7004], ["Te", "8j", 0.2286, 0.3379, 0.6997]]}}, "values": {"formation_energy_eV_per_atom": -1.746, "energy_above_hull_meV_per_atom": 3, "band_gap_eV": 1.93, "gap_is_direct": false, "least_direct_gap_eV": 2.23, "density_g_per_cm3": 5.5, "volume_Å3_per_atom": 44.29, "magnetic_order_without_4f_moments": "none", "formation_energy_with_spin_orbit_eV_per_atom": -1.726, "band_gap_with_spin_orbit_eV": 1.64, "least_direct_gap_with_spin_orbit_eV": 2.05, "dimensions_of_bonding": 3, "is_polar": false, "nearest_neighbours_Å": {"Pr–Te": 3.24, "Ac–Te": 3.34, "Cs–Te": 3.8}, "neighbours": {"Cs1": "6 Te (4 at 3.80 and 2 at 3.88 Å) [CsTe₆ octahedron, angles 76 to 104°]", "Cs2": "6 Te (2 at 3.80, 2 at 3.82 and 2 at 3.87 Å) [CsTe₆ octahedron, angles 75 to 103°]", "Pr": "6 Te at 3.24 Å [PrTe₆ octahedron]", "Ac": "6 Te at 3.34 Å [AcTe₆ octahedron, angles 84 to 94°]", "Te1": "1 Pr at 3.24 Å, 2 Ac at 3.34 Å and 3 Cs (2 at 3.82 and 1 at 3.88 Å)", "Te2": "1 Pr at 3.24 Å, 2 Ac at 3.34 Å and 3 Cs (2 at 3.80 and 1 at 3.87 Å)"}, "lowest_mixture_of_other_formulas": [{"formula": "CsAcTe2", "space_group": "R-3m", "share_of_atoms": 0.667, "formation_energy_eV_per_atom": -1.78, "structure_is_by_analogy": true}, {"formula": "CsPrTe2", "space_group": "P6_3/mmc", "share_of_atoms": 0.333, "formation_energy_eV_per_atom": -1.688, "structure_is_by_analogy": true}], "energy_above_that_mixture_meV_per_atom": 3}, "notes_on_the_results": {"notes": ["Through its 6 Te, Pr shares edges with 6 Ac. Through its 6 Te, Ac shares edges with 3 Pr and 3 Ac. That count leaves out Cs.", "No moments survive from a start with parallel spins.", "The band gap is indirect, from Γ to the zone-boundary point k = (0, 1, 0). The least direct gap lies at a point near k = (0.5, 0.34, −0.45). Here k is in the reciprocal axes of the conventional cell.", "In VASP's r²SCAN, the gap with spin–orbit coupling is 1.69 eV, against 1.98 eV without it. Its band edges weren't searched for again with spin–orbit coupling, so its gap with that may be too wide."]}, "run_times": {"relaxation_and_ground_state": ["The learned potential PET-OMat, first guess at the structure, which DFT may not use (12 atoms): 15 s on 4 vCPUs (AMD EPYC).", "Our DFT code, r²SCAN+rVV10 single point (12 atoms, 3×3×3 k-mesh, spin-polarised): 42 s on 16 vCPUs (Intel Xeon).", "Our DFT code, r²SCAN+rVV10 relaxation, 2 runs (12 atoms): 50 s (84 k-points, 2 steps) and 2.8 min (3×3×3 k-mesh, 8 steps) on 16 vCPUs (Intel Xeon).", "Our DFT code, r²SCAN+rVV10 single point with band energies, 3 runs (12 atoms, 3×3×3 k-mesh): from 31 s (bands at 34 k-points) to 2.0 min (bands at 72 k-points) on 16 vCPUs (Intel Xeon), summing to 3.2 min."]}}